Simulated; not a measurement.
{"formula": "Mg5AgGa4", "space_group": "P4/mmm", "property": "electric field gradients and quadrupole couplings", "method": {"name": "r²SCAN", "program": "dft", "known_error": "In our tests on 74 crystals, 83 quadrupole couplings of various elements lay typically 10% from the measured ones, and within 25% four times in five, though small ones can be far off."}, "caution": "Some of these results are doubtful; see the notes after them.", "structure": {"cell": {"a": 3.37, "c": 16.304}, "sites": [["Mg", "1a", 0, 0, 0], ["Mg", "2g", 0, 0, 0.201], ["Mg", "2g", 0, 0, 0.4023], ["Ag", "1d", 0.5, 0.5, 0.5], ["Ga", "2h", 0.5, 0.5, 0.1005], ["Ga", "2h", 0.5, 0.5, 0.3018]], "relaxed_in": "r²SCAN", "starting_structure": "a calculated one from the Alexandria database"}, "values": {"sites": null}, "ground_state": {"method": "r²SCAN", "program": "dft", "energy_above_hull_meV_per_atom": 49, "magnetic_order": "none"}, "notes_on_the_results": {"notes": ["The gradients are for atoms at rest. Vzz is the tensor's principal value of largest size, in 10²¹ V/m², and η its asymmetry. C_Q is the size of eQVzz/h, for ⁶⁹Ga, which has spin 3/2 and Q = +171 mb (Stone, IAEA, INDC(NDS)-0833, 2021). A site's number counts its element's sites in the structure's order. None is given as a value, since a gradient at Ga didn't settle.", "The gradient at Ga1 didn't settle, since its Vzz of about +0.05 changes by 0.07 on a coarser mesh of k-points.", "At Ga2, Vzz = −0.60 along c (towards a neighbouring Ag) and η = 0, so ⁶⁹Ga has C_Q = 2.50 MHz and its NQR line at 1.25 MHz. A coarser mesh of k-points changes it by 9%.", "By Löwdin's projections, Ga2's p orbital along the axis of Vzz holds 1.04 electrons, and the two across it 0.94 each on average. These counts move charge from anions to cations, so they compare only between sites with like neighbours, and to about 0.03 electron. In our tests an imbalance of under 0.2 electron followed the gradient poorly.", "Vzz at other sites: Mg1 −0.05, Mg2 −0.16, Mg3 −0.12, Ag +0.16. Vzz at Ag is unsure, since it changes much with the k-points.", "At another element's site that isn't called unsure, a coarser mesh of k-points may change the gradient by up to a quarter, or by 0.04 × 10²¹ V/m² where it is small."]}, "run_times": {"this_property": ["r²SCAN single point with electric field gradients (10 atoms, 2,166 k-points): 16 s on 16 vCPUs (AMD EPYC).", "r²SCAN single point with electric field gradients (10 atoms, 1,024 k-points): 23 s on 4 vCPUs (AMD EPYC).", "r²SCAN single point (10 atoms, 484 k-points): 17 s on 4 vCPUs (AMD EPYC).", "Together these used 6.9 vCPU-minutes."]}}